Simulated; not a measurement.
{"formula": "Zn3TeS2", "space_group": "Cc", "property": "spin–orbit splittings at the band edges", "method": {"name": "r²SCAN with spin–orbit coupling", "program": "dft", "known_error": "In our tests on 11 semiconductors with no atom heavier than tellurium, r²SCAN's split-off energies were typically 5% under the measured ones (in Carrier and Wei, arXiv:cond-mat/0403409), while its gaps are usually too narrow, and its spin splittings have had only one test against measurement (Sakano et al., arXiv:1205.3005)."}, "notes": ["The bands, and so the gap, were made self-consistent with spin–orbit coupling, with no atom moved.", "The remaining notes are on the crystal's structure and ground state.", "The gap in r²SCAN is typically 20 to 30% too narrow, by our tests."], "structure": {"cell": {"a": 6.892, "b": 11.945, "c": 6.883, "beta": 109.36}, "sites": [["Zn", "4a", 0, 0.0814, 0], ["Zn", "4a", 0.0364, 0.2355, 0.5023], ["Zn", "4a", 0.0449, 0.3993, 0.0326], ["Te", "4a", 0.4021, 0.0859, 0.1348], ["S", "4a", 0.4005, 0.2568, 0.6368], ["S", "4a", 0.4022, 0.4171, 0.1359]], "relaxed_in": "r²SCAN", "starting_structure": "a calculated one from the Alexandria database"}, "values": {"r²SCAN_gap_without_the_coupling_eV": 2.05, "r²SCAN_gap_with_the_coupling_eV": 1.95, "valence_top_at": "Γ", "conduction_bottom_at": "Γ", "valence_split_off_energy_eV": 0.4, "valence_spin_splitting_meV": 3, "valence_spin_splitting_coefficient_α_eV_Å": 0.14, "conduction_spin_splitting_meV": 0, "conduction_spin_splitting_coefficient_α_eV_Å": "under 0.05"}, "ground_state": {"method": "r²SCAN", "program": "dft", "energy_above_hull_meV_per_atom": 42, "magnetic_order": "none"}, "notes_on_the_results": {"notes": ["Without the coupling, the valence edge at Γ has three levels within 219 meV. With it, the second pair of levels there lies 165 meV lower than the first, and the third 509 meV lower. That fits one threefold level which the crystal field has split, with a split-off energy of 399 meV, though the levels' orbitals weren't examined.", "Without the coupling, the conduction edge isn't a threefold level that lies clear of the other bands, so it gets no split-off energy.", "Spins at the valence edge: the band's two branches lie 2.5 meV apart. The edge lies 0.010 Å⁻¹ from Γ, where time reversal makes them meet, and under 1 meV higher than the band there. Near Γ they part by 2αk, with a linear coefficient α of 0.14 eV Å roughly along [3 0 2], 0.05 along [0 1 0], and next to nothing at right angles to both. The spins keep mostly to one axis, along [0 1 0]. Their component along it makes up 92% of their squared length, with each direction of k weighted by its splitting squared. But the spin–orbit field that splits the branches keeps less to one axis than the spins do, since they follow it more fully along some axes than along others. The field's share, which is the largest α² over the sum of α² along α's three principal axes, is 88%, and counts as the overall share.", "Spins at the conduction edge: the band's two branches lie within 1 meV of each other. Near Γ they have no splitting that is linear in k, or one with a coefficient under 0.05 eV Å."]}, "run_times": {"this_property": ["r²SCAN+SOC single point with band energies (12 atoms, 36 k-points, with a search for the band edges): 5.4 min on 16 vCPUs (Intel Xeon)."]}}